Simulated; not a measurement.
{"formula": "PuO2(OH)2", "space_group": "C2/m", "property": "refractive index and optical absorption", "method": {"name": "r²SCAN+rVV10 by independent particles, moved to HSE06's gap, without excitons, local fields, phonons or spin–orbit coupling", "program": "dft", "known_error": "We have no test on magnets, and in our tests on 54 other crystals with direct gaps over 1.2 eV, it missed the refractive index measured below the gap by 3% on average."}, "notes": ["Spin–orbit coupling, which is left out, splits a partly filled f shell, and may change the gap and this spectrum markedly.", "The onsets share the error of HSE06's gap. We have no test on such magnets, and in our tests on four magnetic dioxides of actinides HSE06 missed the measured gap by 0.3 eV on average.", "The remaining notes are on the crystal's structure and ground state.", "A partly filled 5f shell has several states in r²SCAN, and a calculation can end in one that is up to 0.1 eV per atom above the lowest, with another gap and another ranking of the magnetic orders.", "r²SCAN puts the filled 5f levels of plutonium too high and the empty ones too low, so the real gap may be much wider than r²SCAN's, as it was by 1.5 to 2 eV in our tests of three dioxides.", "With spin–orbit coupling a gap in r²SCAN+rVV10 is usually too narrow, so it needn't be nearer the real one than the gap without.", "r²SCAN+rVV10 can choose the wrong magnetic order, or give one to a crystal that really has none."], "caution": "Some of these results are doubtful; see the notes after them.", "structure": {"cell": {"a": 7.122, "b": 4.197, "c": 5.65, "beta": 113.75}, "sites": [["Pu", "2a", 0, 0, 0], ["O", "4i", 0.1191, 0, 0.3396], ["O", "4i", 0.3032, 0, 0.9034], ["H", "4i", 0.242, 0, 0.7155]], "relaxed_in": "r²SCAN+rVV10", "starting_structure": "a calculated one from the Alexandria database"}, "values": {"refractive_index_at_long_wavelengths": 1.97, "electronic_permittivity": 3.88, "refractive_index_at_589_nm": 2.03, "refractive_index_at_589_nm_by_polarisation": {"at 3° from a": 1.93, "along b": 1.94, "nearly perpendicular to the ab plane": 2.21}, "birefringence_at_long_wavelengths": 0.302, "birefringence_at_589_nm": 0.28, "abbe_number": 20, "onset_of_direct_absorption_at_1_per_μm_eV": 3.23, "onset_above_band_gap_eV": 0.09, "onset_of_direct_absorption_at_10_per_μm_eV": 3.98, "direct_absorption_at_589_nm_per_μm": 0, "efficiency_of_an_ideal_solar_cell_0.5_μm_thick_by_direct_absorption_percent": 2.4}, "ground_state": {"method": "r²SCAN+rVV10", "program": "dft", "energy_above_hull_meV_per_atom": 21, "magnetic_order": "antiferromagnetic"}, "notes_on_the_results": {"notes": ["Every transition is moved up by 1.81 eV, which makes the least direct gap 3.15 eV, as in HSE06. That is also its band gap.", "The transition across r²SCAN+rVV10's least direct gap is forbidden or nearly so: its Kane energy 2|p|²/m is under 0.01 eV. No transition at that point up to 3.0 eV higher has a mean Kane energy of 1 eV.", "Some polarisation reaches 1 per μm at 3.16 eV, and at 4.34 eV all of them do, a spread of 1.17 eV. The first polarisation lies at 6° from a and the last perpendicular to the ab plane, 85° apart.", "Up to 10 eV, the mean ε₂, smoothed by 0.1 eV, has peaks of 1.7 at 4.1 eV, 2.9 at 5.3 eV, 3.0 at 7.2 eV and 1.6 at 9.4 eV.", "Sunlight (AM1.5G) offers 1.2 mA/cm² above the band gap of 3.15 eV, of which a film 500 nm thick on a mirror, with no reflection at its front, absorbs 0.9. With only the radiative loss of a perfect absorber with that gap, a film's efficiency would be 2.4%. That is as uncertain as the absorption near the edge.", "The shift exceeds the gap that it corrects, so the strength of the absorption near the edge is uncertain. Where that absorption is strong, the index is uncertain too, even at long wavelengths. In a magnet one shift for all transitions is crude, and those within an ion's own shell, which colour many such crystals, are missing. Local fields would lower the index and the absorption most for light polarised perpendicular to its layers. In our tests on four layered semiconductors, that index less the one within the layers was 0.2 to 0.6 too high, so a large birefringence may be half the real one, and a small one many times too small or of the wrong sign. With Pu, spin–orbit coupling could lower the edge by anything from almost nothing to about 1.2 eV, and no value from this spectrum is corrected for that. If p, d or f levels of Pu form a band edge, spin–orbit coupling mixes them, which can brighten a weak or forbidden transition, though not one that parity forbids, and can shrink the spread between polarisations. r²SCAN+rVV10 misplaces the f levels of Pu, so the transitions from or to them are unreliable.", "The remaining notes are on the crystal's structure and ground state.", "The crystal's relaxation moved far from the starting structure.", "The ground state's moments on plutonium are the spins alone, without the orbital moments that spin–orbit coupling brings. The real moments on plutonium, and their order, may be quite different, or they may vanish.", "Relaxing the crystal in its magnetic order failed or led to another order, so its structure is not its own minimum."]}, "run_times": {"this_property": ["HSE06 single point with band energies, 2 runs (14 atoms, 48 k-points, bands at 4 k-points, spin-polarised): 2.0 to 3.0 min each on 16 vCPUs (Intel Xeon).", "PBEsol+U single point, 2 runs (14 atoms, 18 k-points, spin-polarised): 15 to 16 s each on 4 vCPUs (Intel Xeon).", "PBEsol+U search for the lowest filling of the orbitals (14 atoms, 18 k-points, spin-polarised, light settings): 40 s on 4 vCPUs (Intel Xeon).", "r²SCAN+rVV10 single point with independent-particle optics, 2 runs (14 atoms, 270 k-points, spin-polarised): 32 s (1 k-point for the optics, 42 empty bands) and 3.2 min (61 empty bands, k·p interpolation between the k-points) on 16 vCPUs (Intel Xeon).", "Together these used 2.4 vCPU-hours."]}}